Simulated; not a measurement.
{"formula": "GeS2", "space_group": "P4_2/nmc", "property": "Seebeck coefficient against doping and temperature", "of": {"carriers": "electrons"}, "method": {"name": "Boltzmann equation at a constant relaxation time, on HSE06's bands with spin–orbit coupling, as our own script fitted them to its levels and r²SCAN's", "program": "The DFT code and BoltzTraP2 26.3.1", "known_error": "In our only tests with gaps over 1 eV in r²SCAN, on three oxides and TiCoSb, whose gaps reach 2.2 eV, it fell short of all 14 measured coefficients, typically by a third. Our checks add no k-points between the lines that a note describes, so a value can occasionally be off by several times what they show, above all where many bands cross near an edge, as in a supercell."}, "notes": ["Each mass is that of one parabolic band with as many electrons and the same conductivity or Seebeck coefficient.", "The values without an axis are for grains of all orientations side by side.", "While one sign of carrier conducts, the coefficient depends on how the relaxation time changes with energy, and not on its length. The second set of values has scattering in proportion to the density of states, which in doped crystals missed measurements by more, nearly always falling short, and sometimes had the wrong sign.", "Doping only moves the Fermi level in the static crystal's bands, which is crude at 10²¹ per cm³. Phonon drag and polarons are left out, and whether the crystal can be so doped or so heated isn't calculated.", "The remaining notes are on the crystal's structure and ground state.", "A real form can lie above another if it is made at high pressure or temperature. DFT can also misrank two forms, as r²SCAN puts rutile above anatase, and hcp Co above bcc.", "The gap in r²SCAN+rVV10 is typically 20 to 30% too narrow, by our tests."], "caution": "Some of these results are doubtful; see the notes after them.", "structure": {"origin_choice": 2, "cell": {"a": 3.476, "c": 11.006}, "sites": [["Ge", "2a", 0.75, 0.25, 0.75], ["S", "4d", 0.25, 0.25, 0.1221]], "relaxed_in": "r²SCAN+rVV10", "starting_structure": "a calculated one from the Materials Project"}, "values": {"net_doping_per_cm3": [1e+18, 1e+19, 1e+20, 1e+21], "seebeck_coefficient_microvolt_per_K": {"300 K": [-316, -138, -47, null], "600 K": [-417, -230, -124, -97], "900 K": [-521, -332, -204, -129]}, "seebeck_coefficient_with_scattering_by_density_of_states_microvolt_per_K": {"300 K": [-267, -96, -2, null], "600 K": [-352, -163, -18, -20], "900 K": [-410, -217, -53, -17]}, "seebeck_coefficient_by_axis_microvolt_per_K": {"a": {"300 K": [-315, -138, -48, null], "600 K": [-418, -231, -131, -105], "900 K": [-529, -341, -216, -138]}, "c": {"300 K": [-316, -138, -45, null], "600 K": [-414, -226, -105, -55], "900 K": [-498, -306, -162, -76]}}, "conductivity_over_relaxation_time_1e18_per_ohm_m_s": {"300 K": [0.11, 1.0, 8.1, null], "600 K": [0.099, 0.96, 7.9, 61], "900 K": [0.086, 0.85, 7.4, 59]}, "conductivity_over_relaxation_time_by_axis_1e18_per_ohm_m_s": {"a": {"300 K": [0.12, 1.2, 9.0, null], "600 K": [0.11, 1.1, 8.9, 78], "900 K": [0.098, 0.96, 8.6, 76]}, "c": {"300 K": [0.085, 0.82, 6.4, null], "600 K": [0.077, 0.74, 5.8, 29], "900 K": [0.064, 0.62, 5.0, 25]}}, "fermi_level_above_the_conduction_band_bottom_eV": {"300 K": [-0.03, 0.06, 0.26, null], "600 K": [-0.12, 0.02, 0.23, 0.49], "900 K": [-0.24, -0.05, 0.18, 0.47]}, "conductivity_mass_in_electron_masses": {"300 K": [0.26, 0.27, 0.35, null], "600 K": [0.29, 0.29, 0.36, 0.46], "900 K": [0.33, 0.33, 0.38, 0.48]}, "seebeck_mass_in_electron_masses": {"300 K": [0.25, 0.25, 0.34, null], "600 K": [0.28, 0.29, 0.51, 1.7], "900 K": [0.41, 0.44, 0.71, 1.6]}, "highest_power_factor_over_relaxation_time_1e10_W_per_m_K2_s": {"300 K": 20, "600 K": 58, "900 K": 98}, "doping_at_that_power_factor_per_cm3": {"300 K": 1e+21, "600 K": 1e+21, "900 K": 1e+21}, "seebeck_coefficient_at_that_power_factor_microvolt_per_K": {"300 K": -57, "600 K": -97, "900 K": -129}, "with_a_coefficient_of_at_least_100_microvolt_per_K": {"highest_power_factor_over_relaxation_time_1e10_W_per_m_K2_s": {"300 K": 2.0, "600 K": 57}, "doping_at_that_power_factor_per_cm3": {"300 K": 1e+19, "600 K": 9e+20}, "seebeck_coefficient_at_that_power_factor_microvolt_per_K": {"300 K": -133, "600 K": -100}}, "gap_of_these_bands_eV": 2.27}, "ground_state": {"method": "r²SCAN+rVV10", "program": "dft", "energy_above_hull_meV_per_atom": 26, "magnetic_order": "none"}, "notes_on_the_results": {"notes": ["The bands are r²SCAN's, corrected by a fit to HSE06's own levels at 58 k-points. Near the edges the fit misses a point that is left out of it by about 2 meV, on average.", "The bands have a gap of 2.27 eV, against a gap of 1.54 eV in r²SCAN with spin–orbit coupling.", "Within 0.3 eV of their bottom, the conduction bands have minima at Γ (one valley).", "The sums count the calculated bands' states within 1.2 eV of the band edges, with BoltzTraP2's limit on the Fermi function's argument (fd._FD_XMAX) set to 60. For the second set, our script finds the mean squared velocity at each energy in bins of 0.005 meV, on up to eight randomly shifted k-meshes.", "BoltzTraP2 interpolated the bands from 752 k-points that symmetry leaves distinct, and misses further points near the edges by about 1 meV. The crystal's lattice planes lie up to 11.0 Å apart, so each k-point near a band edge was put on a line of 16 across the zone, at right angles to those planes. As a check, the sums were repeated with lines of half as many, and with a Fourier series that is smoother from one line to the next, each time with other random shifts. That changes the given tables of Seebeck coefficients and conductivities by 1% or less, with a coefficient's size taken as at least 86 μV/K and at most 500.", "A null Seebeck coefficient at one doping is where the Fermi level would lie over 0.5 eV beyond the gap, which wasn't calculated.", "The highest power factor is sought among the dopings of 10¹⁷ to 10²¹ per cm³ that give the coefficient the carriers' own sign, and leave the Fermi level within 0.5 eV of the gap. At 300, 600 and 900 K it is still rising at one of those limits. At 300 and 600 K its coefficient is under 100 μV/K in size, so the carriers' own conduction of heat would leave a poor thermoelectric.", "The remaining notes are on the crystal's structure and ground state.", "The crystal lies 26 meV per atom above another structure of this formula, a measured one (COD 1528803) in space group I-42d, whose strongest bonds, judged by their lengths, form a three-dimensional network."]}, "run_times": {"this_property": ["r²SCAN single point, 2 runs (6 atoms): 6 s (64 k-points) and 7 s (288 k-points) on 4 vCPUs (AMD EPYC).", "r²SCAN single point with band energies, 2 runs (6 atoms, 64 k-points): 7 s (bands at 21 k-points) and 8 s (bands at 67 k-points) on 4 vCPUs (AMD EPYC).", "r²SCAN+SOC single point with band energies, 6 runs (6 atoms, 64 k-points): from 9 s (bands at 44 k-points) to 12 s (bands at 169 k-points) on 16 vCPUs, summing to 69 s.", "r²SCAN+SOC single point with band energies, 3 runs (6 atoms, 64 k-points): from 8 s (bands at 10 k-points) to 13 s (bands at 12 k-points) on 4 vCPUs (AMD EPYC), summing to 29 s.", "Gaussian-process model of a hybrid's correction to the bands, 3 runs: 1 s each on 4 vCPUs (Intel Xeon), summing to 3 s.", "HSE06+SOC single point with band energies, 2 runs (6 atoms, 36 k-points, light settings): 47 s (bands at 28 k-points) and 47 s (bands at 20 k-points) on 16 vCPUs (AMD EPYC).", "BoltzTraP2, band interpolation and Boltzmann transport, 3 runs (6 atoms, 9 bands): from 23 s (404 irreducible k-points) to 34 s (752 irreducible k-points) on 4 vCPUs (AMD EPYC), summing to 84 s.", "BoltzTraP2, band interpolation and search for valleys (6 atoms, 9 bands, 249 irreducible k-points): 3 s on 4 vCPUs (AMD EPYC).", "Together these used 53 vCPU-minutes."]}}